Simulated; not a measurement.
{"formula": "Cs2RbSiF7", "space_group": "Cmmm", "property": "orbital make-up of the electronic states", "method": {"name": "r²SCAN, with Löwdin's projections of the states", "program": "our DFT code", "known_error": "In our tests on 61 crystals, our DFT code and VASP agreed within 0.05 eV on a centre and 1 point on a share nine times in ten, but another choice of orbitals often changes a share by 10 to 60% of itself, and typically moves a centre by 0.1 eV, or by 0.3 for an early metal's d and 0.7 for a metal's p."}, "notes": ["Our DFT code projects the states on free atoms' orbitals, made orthogonal by Löwdin's method, and our own script averages over energy, so counts and shares are approximate.", "A shell's centre is the mean energy of the middle 80% of its filled states, over all its element's atoms, and its marks are the means around their 10% and 90% points. Its count includes its share of the bonds, so a formally empty shell has one too.", "What a shell has below the lowest energy that is counted, as in the 2s bands of N, O and F, is left out, so its count can be short.", "Energies are from the valence-band top, and states are counted down to −12 eV, or −17 for Cs 5p and Rb 4p. A shell may have gaps between its marks, so its centre is a mean and needn't be a level. Weight in a distant band can pull a mark far out, and the centre too.", "The shares of the highest filled and the lowest empty state are means over any states that are degenerate with them. Those within 0.3 eV can differ, since a flatter band nearby can outweigh that state.", "The empty d shell of Cs isn't projected on, so the other atoms' shares take in part of that weight.", "These states are calculated without spin–orbit coupling, which would split Cs 5p and Rb 4p.", "The remaining notes are on the crystal's structure and ground state.", "The gap of a halide in r²SCAN is typically 25 to 35% too narrow, by our tests."], "caution": "Some of these results are doubtful; see the notes after them.", "structure": {"cell": {"a": 11.428, "b": 11.654, "c": 6.024}, "sites": [["Cs", "4e", 0.25, 0.25, 0], ["Cs", "4j", 0, 0.1936, 0.5], ["Rb", "4h", 0.3062, 0, 0.5], ["Si", "2a", 0, 0, 0], ["Si", "2b", 0.5, 0, 0], ["F", "4f", 0.25, 0.25, 0.5], ["F", "4g", 0.3518, 0, 0], ["F", "4i", 0, 0.1452, 0], ["F", "8n", 0, 0.3977, 0.2012], ["F", "8o", 0.1053, 0, 0.2001]], "relaxed_in": "r²SCAN", "starting_structure": "a calculated one from the Materials Project"}, "values": {"filled_shells": {"Cs 5p": {"electrons_per_atom": 5.9, "centre_eV": -5.46, "lower_mark_eV": -6.0, "upper_mark_eV": -4.0}, "Rb 4p": {"electrons_per_atom": 6.0, "centre_eV": -8.29, "lower_mark_eV": -8.4, "upper_mark_eV": -8.0}, "Si 3p": {"electrons_per_atom": 0.6, "centre_eV": -5.39, "lower_mark_eV": -6.0, "upper_mark_eV": -4.7}, "F 2p": {"electrons_per_atom": 5.7, "centre_eV": -2.92, "lower_mark_eV": -5.7, "upper_mark_eV": -0.7}}, "shares_within_0.3_eV_of_the_valence_band_top_percent": {"F 2p": 93, "the rest": 7}, "shares_within_0.3_eV_of_the_conduction_band_bottom_percent": {"F 2p": 1, "the rest": 99}, "shares_of_the_highest_filled_state_percent": {"F 2p": 92, "the rest": 8}, "shares_of_the_lowest_empty_state_percent": {"the rest": 100}}, "ground_state": {"method": "r²SCAN", "program": "our DFT code", "energy_above_hull_meV_per_atom": 5, "magnetic_order": "none"}, "notes_on_the_results": {"notes": ["The highest energy at which Cs 5p holds most of the states is −4.63 eV, and the next band begins 0.35 eV above that. The highest energy at which Rb 4p holds most of the states is −8.18 eV, and the next band begins 0.55 eV above that.", "The rest of the states lies in shells that aren't named, such as most elements' outer s, or in no orbital, as between the atoms. At the conduction-band bottom it is so large that the named shells are a poor description. Most metals' empty p shells aren't projected on, so their neighbours' counts and shares take in part of that weight."]}, "run_times": {"this_property": ["Our DFT code, r²SCAN single point with density of states (22 atoms, 36 k-points, 441-point k-mesh for the density of states): 22 s on 16 vCPUs (AMD EPYC)."]}}